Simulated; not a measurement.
{"formula": "Ca5Ir2", "space_group": "C2/c", "property": "Bader charges", "method": {"name": "r²SCAN, with Bader's analysis of the density", "program": "our DFT code", "known_error": "In our tests on over 100 crystals, our DFT code's and VASP's mean charges of an element differed by 0.01 e in the median, and by about 0.3 e at most, in perchlorates, where our DFT code's match a calculation with all the electrons."}, "notes": ["Sites are numbered by element in the order of the structure's list, and are given only where an element's atoms differ by 0.05 e or more.", "A Bader charge is not an oxidation state: in a salt it's usually smaller, and in an alloy it also counts how the atoms share the space.", "Our own script averages the atoms' charges, and gives any maximum of the density on a bond between two like atoms of a non-metal or metalloid to those atoms.", "Electrons between the atoms, as in an electride, count as an atom's unless the density has a maximum there.", "The values leave out spin–orbit coupling."], "structure": {"cell": {"a": 15.779, "b": 6.425, "c": 7.632, "beta": 97.77}, "sites": [["Ca", "4e", 0, 0.0768, 0.25], ["Ca", "8f", 0.087, 0.3839, 0.9183], ["Ca", "8f", 0.2174, 0.0812, 0.3251], ["Ir", "8f", 0.1104, 0.2131, 0.5844]], "relaxed_in": "r²SCAN", "starting_structure": "a calculated one from the Alexandria database"}, "values": {"mean_charges_e": {"Ca": 1.19, "Ir": -2.98}, "charges_of_unlike_sites_e": {"Ca1": 1.22, "Ca2": 1.2, "Ca3": 1.16}, "mean_basin_volumes_Å3": {"Ca": 17.2, "Ir": 52.7}}, "ground_state": {"method": "r²SCAN", "program": "our DFT code", "energy_above_hull_meV_per_atom": 0, "magnetic_order": "none"}, "run_times": {"this_property": ["Our DFT code, r²SCAN single point with Bader charges (14 atoms, 240 k-points): 18 s on 16 vCPUs (AMD EPYC)."]}}